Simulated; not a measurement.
{"formula": "W2RhIr9", "space_group": "P4/mmm", "property": "relaxed structure and formation energy", "method": {"name": "r²SCAN", "program": "dft", "known_error": "On alloys and other crystals with few anions or none in our tests, it missed measured formation enthalpies by 0.05 eV per atom and volumes by 1.5% on average. Its competing phases and elements may have used any of our builds. Put on one zero, their energies agreed within 0.13 meV per atom in nine of ten, but about one magnetic run in fifty ended in another state."}, "notes": ["A learned potential took the relaxation's first steps, and DFT finished it. No distortion of lower symmetry was looked for, except any that an order of spins or orbitals brings, so the crystal may be unstable against one.", "The values with spin–orbit coupling rest on a further run, with no atom moved. All the others leave it out.", "The hull is built from a list of measured and predicted phases of these elements, in the same method. Most of those were relaxed by a learned potential and then loosely by DFT, which in a few left the potential's cell as it was.", "In our tests the cohesive energies of 22 transition metals missed by 0.4 eV per atom on average, and a compound carries its elements' errors in proportion.", "The states at the Fermi level are averaged over about 0.1 eV.", "A label such as Ir1 counts that element's sites, in the structure's order.", "The formation energy is relative to bcc W, fcc Rh and fcc Ir.", "Our list of phases has no other structure of this formula, so none was compared."], "structure": {"cell": {"a": 3.866, "c": 11.54}, "sites": [["W", "2g", 0, 0, 0.3276], ["Rh", "1a", 0, 0, 0], ["Ir", "1c", 0.5, 0.5, 0], ["Ir", "2e", 0, 0.5, 0.5], ["Ir", "2h", 0.5, 0.5, 0.3342], ["Ir", "4i", 0, 0.5, 0.1696]], "relaxed_in": "r²SCAN", "before_relaxation": {"source": "a calculated one from the Alexandria database", "space_group": "P4/mmm", "cell": {"a": 3.896, "c": 11.638}, "sites": [["W", "2g", 0, 0, 0.3278], ["Rh", "1a", 0, 0, 0], ["Ir", "1c", 0.5, 0.5, 0], ["Ir", "2e", 0, 0.5, 0.5], ["Ir", "2h", 0.5, 0.5, 0.3341], ["Ir", "4i", 0, 0.5, 0.1694]]}}, "values": {"formation_energy_eV_per_atom": -0.228, "energy_above_hull_meV_per_atom": 24, "cohesive_energy_eV_per_atom": 7.35, "band_gap_eV": 0.0, "states_at_fermi_level_per_eV_per_atom": 0.72, "unenhanced_sommerfeld_coefficient_mJ_per_K2_per_mol_of_atoms": 1.7, "density_g_per_cm3": 21.19, "volume_Å3_per_atom": 14.37, "magnetic_order": "none", "formation_energy_with_spin_orbit_eV_per_atom": -0.226, "band_gap_with_spin_orbit_eV": 0.0, "states_at_fermi_level_with_spin_orbit_per_eV_per_atom": 0.75, "dimensions_of_bonding": 3, "is_polar": false, "nearest_neighbours_Å": {"W–Ir": 2.66, "Ir–Ir": 2.71, "Rh–Ir": 2.73}, "neighbours": {"W": "12 Ir (4 at 2.66, 4 at 2.73 and 4 at 2.77 Å) [cuboctahedron]", "Rh": "12 Ir (4 at 2.73 and 8 at 2.75 Å) [cuboctahedron]", "Ir1": "4 Rh at 2.73 Å and 8 Ir at 2.75 Å [cuboctahedron]", "Ir2": "8 Ir (4 at 2.72 and 4 at 2.73 Å) and 4 W at 2.77 Å [cuboctahedron]", "Ir3": "8 Ir (4 at 2.71 and 4 at 2.72 Å) and 4 W at 2.73 Å [cuboctahedron]", "Ir4": "2 W at 2.66 Å, 8 Ir (2 at 2.71, 4 at 2.73 and 2 at 2.75 Å) and 2 Rh at 2.75 Å [cuboctahedron]"}, "shortest_distances_of_other_pairs_Å": {"W–Rh": 3.78, "W–W": 3.87, "Rh–Rh": 3.87}, "lowest_mixture_of_other_formulas": [{"formula": "WIr3", "space_group": "P6_3/mmc", "share_of_atoms": 0.6, "formation_energy_eV_per_atom": -0.367, "structure_is_from": "the Materials Project"}, {"formula": "RhIr2", "space_group": "Immm", "share_of_atoms": 0.25, "formation_energy_eV_per_atom": -0.027, "structure_is_from": "Alexandria"}, {"formula": "WIr8", "space_group": "I4/mmm", "share_of_atoms": 0.15, "formation_energy_eV_per_atom": -0.169, "structure_is_from": "Alexandria"}], "energy_above_that_mixture_meV_per_atom": 24}, "notes_on_the_results": {"notes": ["No lower state came from starting with parallel or opposed spins."]}, "run_times": {"relaxation_and_ground_state": ["The learned potential PET-MAD, first guess at the structure, which DFT may not use (12 atoms): 10 s on 4 vCPUs (Intel Xeon).", "r²SCAN single point, 9 runs (12 atoms): from 13 s (196 k-points, light settings) to 29 s (243 k-points, spin-polarised, light settings) on 4 vCPUs (Intel Xeon), summing to 3.0 min.", "r²SCAN single point, 3 runs (24 atoms, spin-polarised, light settings): from 16 s (100 k-points) to 21 s (98 k-points) on 16 vCPUs, summing to 55 s.", "r²SCAN relaxation (12 atoms, 256 k-points, 5 steps): 20 s on 16 vCPUs (Intel Xeon).", "r²SCAN single point with band energies (12 atoms, 256 k-points, bands at 126 k-points): 16 s on 16 vCPUs (AMD EPYC).", "r²SCAN single point with density of states (12 atoms, 128 k-points, 1,024-point k-mesh for the density of states): 30 s on 4 vCPUs (Intel Xeon).", "r²SCAN+SOC single point with density of states (12 atoms, 128 k-points, 1,024-point k-mesh for the density of states): 46 s on 16 vCPUs (Intel Xeon).", "Together these used 51 vCPU-minutes."]}}